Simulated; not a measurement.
{"formula": "BaSr3Pd", "space_group": "Pm-3m", "property": "orbital make-up of the electronic states", "method": {"name": "r²SCAN, with Löwdin's projections of the states", "program": "our DFT code", "known_error": "In our tests on 61 crystals, our DFT code and VASP agreed within 0.05 eV on a centre and 1 point on a share nine times in ten, but another choice of orbitals often changes a share by 10 to 60% of itself, and typically moves a centre by 0.1 eV, or by 0.3 for an early metal's d and 0.7 for a metal's p."}, "notes": ["Our DFT code projects the states on free atoms' orbitals, made orthogonal by Löwdin's method, and our own script averages over energy, so counts and shares are approximate.", "A shell's centre is the mean energy of the middle 80% of its filled states, over all its element's atoms, and its marks are the means around their 10% and 90% points. Its count includes its share of the bonds, so a formally empty shell has one too.", "Energies are from the Fermi level, and states are counted down to −12 eV, or −17 for Ba 5p. A shell may have gaps between its marks, so its centre is a mean and needn't be a level. Weight in a distant band can pull a mark far out, and the centre too.", "Densities of states are of both spins, and are converged to about 5%, except beside narrow peaks and in dips. Those at the Fermi level are averaged over about 0.1 eV, so beside a steep edge they take in its tail.", "The rest of the states lies in shells that aren't named, such as most elements' outer s, or in no orbital, as between the atoms. Most metals' empty p shells aren't projected on, so their neighbours' counts and shares take in part of that weight.", "The empty d shells of Ba and Sr are projected on for the shares, and not for the counts.", "The d shells of Ba and Sr are wide enough to take in part of the neighbours' states, so their weight at the Fermi level can be too high.", "These states are calculated without spin–orbit coupling, which would split Ba 5p."], "caution": "The crystal's structure or ground state is in some doubt; see the notes after the results.", "values": {"filled_shells": {"Ba 5p": {"electrons_per_atom": 6.0, "centre_eV": -14.93, "lower_mark_eV": -15.0, "upper_mark_eV": -14.9}, "Pd 4d": {"electrons_per_atom": 9.8, "centre_eV": -2.81, "lower_mark_eV": -2.9, "upper_mark_eV": -2.6}}, "states_at_the_fermi_level_per_eV_per_atom": 0.58, "mean_states_per_eV_per_atom_in_ranges_from_the_fermi_level": {"−1.5 to 0 eV": 0.72, "−0.3 to 0 eV": 0.8, "0 to 0.3 eV": 0.63, "0 to 1.5 eV": 1.28}, "shares_at_the_fermi_level_percent": {"Sr 4d": 49, "Ba 5d": 27, "Pd 4d": 1, "the rest": 23}, "states_at_the_fermi_level_per_eV_per_atom_of_its_element": {"Ba 5d": 0.77, "Sr 4d": 0.47, "Pd 4d": 0.04}}, "structure": {"cell": {"a": 6.154}, "sites": [["Ba", "1a", 0, 0, 0], ["Sr", "3c", 0, 0.5, 0.5], ["Pd", "1b", 0.5, 0.5, 0.5]], "relaxed_in": "r²SCAN", "starting_structure": "a calculated one from the Open Quantum Materials Database"}, "ground_state": {"method": "r²SCAN", "program": "our DFT code", "energy_above_hull_meV_per_atom": 23, "magnetic_order": "ferromagnetic"}, "notes_on_the_results": {"notes": ["Within 1.5 eV of the Fermi level the density of states, per eV and atom and averaged over about 0.1 eV, is highest (1.77) at the upper end of that range. Within 1.5 eV of the Fermi level it is lowest (0.44) at the lower end of that range.", "The remaining notes are on the crystal's structure and ground state.", "Another structure of this formula, one from OQMD in space group I4mm, lies 20 meV per atom below the crystal.", "DFT often gives a metal weak moments that the real one lacks, so this one's may not be real."]}, "run_times": {"this_property": ["Our DFT code, r²SCAN single point with density of states, 4 runs (5 atoms, 6×6×6 k-mesh, 11×11×11 k-mesh for the density of states, spin-polarised): 74 to 90 s each on 4 vCPUs (Intel Xeon), summing to 5.2 min.", "Our DFT code, r²SCAN single point with density of states, 2 runs (5 atoms, 9×9×9 k-mesh, 11×11×11 k-mesh for the density of states, spin-polarised): 29 to 39 s each on 16 vCPUs (Intel Xeon).", "Together these used 39 vCPU-minutes.", "Of these, the runs added for the analysis of the shells (methods run: r²SCAN) used 20 vCPU-minutes.", "Of these, the runs added for the analysis of the Fermi level (methods run: r²SCAN) used 19 vCPU-minutes.", "A calculation may also rest on runs that weren't added for it."]}}